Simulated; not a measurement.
{"formula": "GaHf3N2", "space_group": "P6_3/mmc", "property": "relaxed structure and formation energy", "method": {"name": "r²SCAN", "program": "dft", "known_error": "On compounds other than oxides and halides in our tests, it missed measured formation enthalpies by 0.06 eV per atom and volumes by 1.6% on average. Its competing phases and elements may have used any of our builds. Put on one zero, their energies agreed within 0.13 meV per atom in nine of ten, but about one magnetic run in fifty ended in another state."}, "notes": ["A learned potential took the relaxation's first steps, and DFT finished it. No distortion of lower symmetry was looked for, except any that an order of spins or orbitals brings, so the crystal may be unstable against one.", "The values with spin–orbit coupling rest on a further run, with no atom moved. All the others leave it out.", "The hull is built from a list of measured and predicted phases of these elements, in the same method. Most of those were relaxed by a learned potential and then loosely by DFT, which in a few left the potential's cell as it was.", "In our tests the cohesive energies of 22 transition metals missed by 0.4 eV per atom on average, and a compound carries its elements' errors in proportion.", "The states at the Fermi level are averaged over about 0.1 eV.", "A label such as Hf1 counts that element's sites, in the structure's order.", "Our list of phases has no other structure of this formula, so none was compared."], "structure": {"cell": {"a": 3.181, "c": 19.28}, "sites": [["Ga", "2b", 0, 0, 0.25], ["Hf", "2a", 0, 0, 0], ["Hf", "4f", "1/3", "2/3", 0.1362], ["N", "4f", "1/3", "2/3", 0.5666]], "relaxed_in": "r²SCAN", "before_relaxation": {"source": "a calculated one from the Open Quantum Materials Database", "space_group": "P6_3/mmc", "cell": {"a": 3.185, "c": 19.292}, "sites": [["Ga", "2b", 0, 0, 0.25], ["Hf", "2a", 0, 0, 0], ["Hf", "4f", "1/3", "2/3", 0.1358], ["N", "4f", "1/3", "2/3", 0.5674]]}}, "values": {"formation_energy_eV_per_atom": -1.428, "energy_above_hull_meV_per_atom": 52, "cohesive_energy_eV_per_atom": 6.68, "band_gap_eV": 0.0, "states_at_fermi_level_per_eV_per_atom": 0.36, "unenhanced_sommerfeld_coefficient_mJ_per_K2_per_mol_of_atoms": 0.85, "density_g_per_cm3": 12.44, "volume_Å3_per_atom": 14.08, "magnetic_order": "none", "formation_energy_with_spin_orbit_eV_per_atom": -1.425, "band_gap_with_spin_orbit_eV": 0.0, "states_at_fermi_level_with_spin_orbit_per_eV_per_atom": 0.36, "dimensions_of_bonding": 3, "is_polar": false, "nearest_neighbours_Å": {"Hf–N": 2.24, "Ga–Hf": 2.86}, "neighbours": {"Ga": "6 Hf at 2.86 Å and 6 Ga at 3.18 Å [anticuboctahedron]", "Hf1": "6 N at 2.24 Å and 12 Hf (6 at 3.18 and 6 at 3.20 Å) [HfN₆ octahedron]", "Hf2": "3 N at 2.27 Å, 3 Ga at 2.86 Å and 9 Hf (6 at 3.18 and 3 at 3.20 Å)", "N": "6 Hf (3 at 2.24 and 3 at 2.27 Å) [NHf₆ octahedron]"}, "lowest_mixture_of_other_formulas": [{"formula": "HfN", "space_group": "P6_3/mmc", "share_of_atoms": 0.667, "formation_energy_eV_per_atom": -1.918, "structure_is_from": "OQMD"}, {"formula": "HfGa", "space_group": "I4_1/amd", "share_of_atoms": 0.333, "formation_energy_eV_per_atom": -0.604, "structure_is_by_analogy": true}], "energy_above_that_mixture_meV_per_atom": 52}, "notes_on_the_results": {"notes": ["Through its 6 N, Hf1 shares edges with 12 Hf, and corners with 6 Hf (Hf–N–Hf 179°). Through its 3 N, Hf2 shares edges with 3 Hf, and corners with 9 Hf (Hf–N–Hf 89 to 179°). That count leaves out Ga.", "The formation energy is relative to α-Ga, hcp Hf and N₂ molecules.", "The HfN in the mixture lies 39 meV per atom below a measured form, which is in space group Fm-3m (COD 1539063).", "The HfGa in the mixture lies 29 meV per atom below a measured form, which is in space group Pbcm (COD 1522450).", "The relaxed crystal is itself among the listed phases, one from OQMD.", "No lower state came from starting with parallel spins."]}, "run_times": {"relaxation_and_ground_state": ["The learned potential PET-MAD, first guess at the structure, which DFT may not use (12 atoms): 9 s on 4 vCPUs (Intel Xeon).", "r²SCAN single point, 5 runs (12 atoms): from 11 s (98 k-points, spin-polarised) to 36 s (768 k-points) on 4 vCPUs, summing to 90 s.", "r²SCAN relaxation (12 atoms, 288 k-points, 7 steps): 16 s on 4 vCPUs (AMD EPYC 9R05).", "r²SCAN single point with band energies (12 atoms, 288 k-points, bands at 153 k-points): 28 s on 4 vCPUs (AMD EPYC 9R45).", "r²SCAN single point with density of states (12 atoms, 162 k-points, 1,296-point k-mesh for the density of states): 21 s on 4 vCPUs (AMD EPYC 9R45).", "r²SCAN+SOC single point with density of states (12 atoms, 162 k-points, 1,296-point k-mesh for the density of states): 81 s on 4 vCPUs (Intel Xeon 6975P-C).", "Together these used 16 vCPU-minutes."]}}